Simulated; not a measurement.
{"formula": "LiCuVO4", "space_group": "Imma", "property": "surface energy and band edges", "of": {"face": "(1 2 3)", "termination": "O, with half a plane of Li at 1.26 Å, V at 1.55 Å, 2 O at 1.71 Å, O at 1.82 Å, O at 1.92 Å, LiCu2 at 2.22 Å and O at 2.62 Å beneath it as cut"}, "method": {"name": "r²SCAN on a slab", "program": "dft", "known_error": "Magnets with a gap are untested, and on ten faces of other crystals ionisation energies were on average 0.8 eV too low in r²SCAN and 0.4 eV off in HSE06, and up to 1.7 and 1.1 too low."}, "notes": ["The slab was started in the crystal's magnetic order, and no other was tried at the face.", "The band edges are the crystal's own, and leave out the face's states in the gap.", "The moments are sizes, for each element's outermost atoms, however deep those lie. Each is within a sphere whose radius is about 0.4 of its atom's shortest bond, so a change in that bond at the face changes the value by that alone.", "The cut isn't flat, but goes round some atoms.", "The cut breaks 14.9 Li–O (2.08 to 2.20 Å) and 13.6 Cu–O (1.96 to 2.39 Å) bonds per nm², for the two new faces together.", "The slab's atoms weren't shaken in DFT, so any distortion that orders the orbitals at the face may have been missed. In our tests with a U on six faces whose ions have a choice of orbitals, shaking lowered two surface energies, by 12 and 23%.", "The slab is bare and stoichiometric. A learned potential (PET-OMat) chose its cut and starting positions, from which r²SCAN relaxed it, with its middle held. A reconstruction may have been missed.", "The remaining notes are on the crystal's structure and ground state.", "r²SCAN can choose the wrong magnetic order, or give one to a crystal that really has none."], "caution": "The crystal's structure or ground state is in some doubt; see the notes after the results.", "values": {"surface_energy_J_per_m2": 0.86, "ionisation_energy_eV": 7.13, "electron_affinity_eV": 6.05, "gap_at_face_eV": 0.83, "empty_surface_states_below_conduction_bottom_eV": 0.25, "tensile_surface_stress_averaged_over_directions_N_per_m": 0.7, "outer_atoms_move_out_from_slab_middle_A": {"O": -0.11}, "moment_within_spheres_of_topmost_atoms_μB": {"Cu": 0.6}, "their_moment_within_spheres_in_the_crystal_μB": {"Cu": 0.67}}, "structure": {"cell": {"a": 5.638, "b": 5.739, "c": 8.764}, "sites": [["Li", "4c", 0.25, 0.25, 0.25], ["Cu", "4a", 0, 0, 0], ["V", "4e", 0, 0.25, 0.6164], ["O", "8h", 0, 0.0137, 0.7269], ["O", "8i", 0.2366, 0.25, -0.001]], "relaxed_in": "r²SCAN", "starting_structure": "a measured one from the Crystallography Open Database", "slab": {"atoms": 252, "thickness_A": 17.3, "surface_cell": {"a": 11.9, "b": 12.84, "gamma": 105.2}}}, "ground_state": {"method": "r²SCAN", "program": "dft", "energy_above_hull_meV_per_atom": 5, "magnetic_order": "antiferromagnetic"}, "notes_on_the_results": {"notes": ["A calculation of the band edges in HSE06 failed.", "The remaining notes are on the crystal's structure and ground state.", "Learned potentials relaxed some other structures of this formula and put them higher, and DFT didn't calculate them, so one may still be lower.", "Without a U, the gap in r²SCAN of a compound with moments on an open d shell can be several times too narrow."]}, "run_times": {"this_property": ["The learned potential PET-OMat, first guess at the structure, which DFT may not use (28 atoms): 11 s on 4 vCPUs (Intel Xeon).", "The learned potential PET-OMat, screening and relaxations of candidate slabs, 7 runs: from 8 s (at most 96 atoms) to 8.1 min (at most 200 atoms, 6 faces) on 16 vCPUs, summing to 26 min.", "r²SCAN relaxation in a fixed cell, 6 runs (spin-polarised, cell with vacuum): from 84 s (84 atoms, 6 k-points, 6 steps) to 18 min (252 atoms, 4 k-points, 6 steps) on 16 vCPUs, summing to 51 min.", "r²SCAN single point (84 atoms, 8 k-points, spin-polarised, cell with vacuum): 5 s on one H100 GPU.", "r²SCAN single point, 2 runs (28 atoms, spin-polarised): 89 s (48 k-points) and 2.9 min (126 k-points) on 4 vCPUs (Intel Xeon).", "r²SCAN single point, 12 runs (spin-polarised): from 9 s (28 atoms, 40 k-points) to 32 min (224 atoms, 9 k-points, cell with vacuum) on 16 vCPUs, summing to 78 min.", "r²SCAN single point (252 atoms, 9 k-points, spin-polarised, cell with vacuum): 16 min on 32 vCPUs (Intel Xeon).", "r²SCAN single point with band energies, 2 runs (spin-polarised, cell with vacuum): 11 min (140 atoms, 8 k-points, bands at 22 k-points) and 42 min (224 atoms, 9 k-points, bands at 14 k-points) on 16 vCPUs (Intel Xeon).", "r²SCAN single point with band energies (28 atoms, 24 k-points, bands at 1 k-point, spin-polarised): 52 s on 4 vCPUs (Intel Xeon).", "r²SCAN single point with band energies (252 atoms, 9 k-points, bands at 14 k-points, spin-polarised, cell with vacuum): 23 min on 32 vCPUs (Intel Xeon).", "HSE06 single point with band energies (28 atoms, 24 k-points, bands at 1 k-point, spin-polarised): 62 s on 16 vCPUs (Intel Xeon).", "HSE06 single point, 2 runs (spin-polarised, cell with vacuum): 5.5 min (84 atoms, 6 k-points) and 39 min (140 atoms, 4 k-points) on 16 vCPUs.", "HSE06 single point, out of memory (168 atoms, 4 k-points, spin-polarised, cell with vacuum): 2.1 min on 16 vCPUs (Intel Xeon).", "Together these used 90 vCPU-hours and 5 s of an H100.", "These runs were for 4 cuts of its faces together."]}}